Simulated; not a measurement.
{"material": "amorphous SiO₂/largely crystalline HfO₂ with an oxide layer of 50% Be and 50% Cs", "family": "dipole layers between amorphous silica and largely crystalline hafnia", "design": {"dopant": "Cs", "codopant": "Be", "share": 50}, "added_cations_1e14_per_cm2": {"Be": 3.63, "Cs": 3.63}, "method": "Learned potentials made this structure. NEP89 quenched the two films, and PET-MAD relaxed them, and then, with every mass set to 25 u, melted the middle of the stack at 5000 K, held it at 3200 K for 4.5 ps, cooled it to 1400 K in 9 ps and then to 100 K, and relaxed it. r²SCAN at 500 eV (PAW, Γ point, dipole correction) then relaxed it for up to 12 steps, towards 0.12 eV/Å. Atoms tagged 0 stayed where the potentials put them, and those tagged 2 moved as one body. The undoped stacks' and crystalline oxides' values were calculated beforehand in the DFT code, with the same PAW files. A threshold shift is the vacuum step of a blank, which is the same stack with a layer of HfO₂, less this stack's.", "check_against_measurements": "This method missed its check: for six elements, differences between mean shifts were 0.32 V off, where 0.25 was allowed and predicting no change gives 0.44. That supports a large change's direction, and not its size. The other quantities are unchecked. No measured shift was compared for Be. No measured shift was compared for Cs.", "limits": "There is no silicon channel, gate metal or fixed charge, and the layer was put at the interface by hand. The potentials have no explicit long-range electrostatics. PET-MAD's energies favour large dipoles more than r²SCAN's do, so it probably exaggerates differences between layers. The slab's free faces can set its gap. The melt's height is fixed by an assumed volume for each oxide, which the added thickness mostly repeats.", "note": "This is one small glass. Its step scatters from glass to glass by 0.6 to 1.2 V, depending on the layer, so only the mean of many is a prediction. A state's shares are as the DFT code divides it among the atoms, and another division would give other shares.", "zero_of_the_shifts": "The blank only adds HfO₂ to HfO₂, which should shift nothing, yet its vacuum step lies 0.26 ± 0.05 V from that of the stack with no layer, for an unknown cause. So the zero of these shifts is unsure by about that much, and those from the blank were mostly more negative than the measured ones.", "threshold_shift_of_all_cells_V": {"mean": -1.373, "standard_error": 0.101, "cells": 124, "mean_from_the_stack_with_no_layer": -1.105}, "r2SCAN": {"vacuum_step_hafnia_less_silica_eV": 1.181, "slab_gap_eV": 2.844, "highest_filled_state_shares": {"O": 0.93, "Si": 0.0, "Hf": 0.05, "Be": 0.01, "Cs": 0.0}, "lowest_empty_state_shares": {"O": 0.68, "Si": 0.3, "Hf": 0.0, "Be": 0.0, "Cs": 0.01}, "threshold_shift_V": -2.701, "largest_force_left_eV_per_angstrom": 0.046, "dopants": {"Be": {"effective_coordination_number": 2.94, "oxygen_bond_angstrom": 1.555, "share_of_its_oxygens_on_Si": 0.18, "share_of_its_oxygens_on_Hf": 0.82}, "Cs": {"effective_coordination_number": 5.12, "oxygen_bond_angstrom": 3.033, "share_of_its_oxygens_on_Si": 0.3, "share_of_its_oxygens_on_Hf": 0.7}}, "Si_O_Si_bridges": 47, "oxygens_on_one_Si": 2, "O_O_bonds": 0}, "structure_from_the_learned_potentials": {"cell_angstrom": [10.5, 10.5, 29.0], "elements": "O Si O Si O O O Si O O Si Si O O Si Si O Si O Si O O O O O O Si O O Si Si O Si O O O O O O O O O Si O Si Si Si Si O O O O O O O O Si Si O O O O Si Si O O Si O O O O Si O O Hf O Hf O O O O O O O Hf Hf O Hf O O O O O O O O O O O Hf O Hf O O O Hf Hf O Hf O Hf O O O O Hf O O O O O Hf Hf Hf O Hf O Hf O O O O O Hf Hf O Hf Hf Hf O Hf O Hf O Be Be Cs O Cs O Be O O Be O Cs O Cs", "tags": "10011010111001110001011000111001110010000001100101111000100010110011111012112111111111122212211122222221211122212221212122211111222121122221112211111111111111", "positions_angstrom": [[6.052, 1.052, 12.181], [8.084, 5.656, 6.502], [2.458, 1.23, 7.699], [0.739, 1.65, 11.692], [4.04, 6.056, 9.814], [4.621, 7.228, 5.407], [2.564, 3.138, 9.735], [8.967, 0.831, 7.087], [4.981, 7.818, 20.305], [5.789, 7.986, 10.186], [3.019, 3.403, 11.258], [7.81, 8.662, 6.704], [7.625, 8.585, 8.337], [8.28, 7.25, 13.516], [3.09, 6.349, 11.096], [6.569, 9.15, 9.396], [8.011, 5.58, 8.131], [2.859, 3.557, 5.669], [8.404, 7.239, 6.175], [8.024, 6.316, 12.215], [5.014, 1.647, 7.145], [10.464, 8.546, 13.23], [9.937, 2.619, 11.734], [6.356, 9.006, 6.072], [0.539, 3.223, 7.867], [4.599, 8.04, 7.871], [5.949, 2.349, 11.188], [9.244, 4.351, 9.979], [6.385, 6.323, 12.155], [5.016, 5.669, 5.822], [3.93, 6.607, 8.297], [7.34, 10.034, 10.515], [1.23, 7.391, 9.106], [2.728, 4.92, 11.746], [9.648, 1.973, 6.138], [4.716, 5.544, 7.399], [1.02, 0.955, 10.249], [10.43, 6.488, 8.855], [6.643, 5.344, 5.737], [5.637, 10.237, 8.661], [2.336, 6.854, 8.055], [2.965, 3.714, 7.281], [6.07, 1.26, 8.292], [7.314, 3.15, 11.462], [5.529, 7.641, 11.744], [10.417, 3.417, 6.348], [4.815, 8.59, 6.341], [9.885, 9.78, 12.465], [9.85, 0.458, 8.381], [9.872, 9.62, 10.836], [5.992, 8.989, 12.523], [2.067, 2.443, 12.171], [1.76, 7.126, 10.631], [3.967, 4.629, 5.074], [7.546, 1.38, 7.645], [0.984, 8.976, 8.946], [6.967, 10.203, 12.072], [3.644, 0.997, 6.556], [3.87, 9.921, 6.126], [9.304, 4.615, 6.118], [4.576, 3.096, 11.609], [1.226, 3.705, 5.366], [9.027, 5.849, 9.376], [8.821, 3.715, 11.386], [8.76, 9.914, 6.299], [3.258, 1.998, 5.31], [0.161, 10.229, 9.558], [6.812, 5.943, 15.388], [5.884, 2.147, 9.608], [8.753, 4.888, 12.517], [0.412, 0.526, 12.798], [2.073, 2.758, 8.233], [5.845, 8.136, 15.093], [3.252, 9.076, 22.104], [10.159, 1.302, 19.765], [6.74, 2.34, 18.152], [1.5, 7.962, 22.389], [1.491, 4.88, 16.956], [1.669, 8.944, 16.382], [3.185, 2.686, 18.346], [4.569, 5.156, 19.767], [8.712, 0.084, 19.421], [6.846, 4.529, 19.485], [8.316, 3.992, 16.411], [3.131, 1.192, 19.73], [5.005, 6.718, 16.334], [10.239, 2.517, 18.14], [10.251, 0.049, 23.492], [8.5, 4.147, 23.918], [4.998, 4.146, 23.925], [5.71, 7.609, 18.031], [8.502, 1.341, 23.867], [1.503, 9.401, 23.916], [6.133, 9.995, 19.133], [1.505, 2.467, 20.309], [8.536, 2.554, 20.274], [10.25, 9.077, 22.103], [8.499, 9.399, 23.918], [5.0, 6.59, 23.868], [3.252, 5.296, 23.494], [10.248, 1.3, 21.907], [3.252, 0.046, 23.495], [1.497, 6.591, 23.861], [5.019, 4.76, 16.995], [1.496, 1.342, 23.864], [1.313, 3.84, 18.591], [10.338, 6.635, 19.731], [1.266, 0.213, 19.145], [6.751, 0.047, 23.494], [3.253, 3.827, 22.103], [8.499, 2.711, 22.392], [9.966, 4.786, 19.181], [6.746, 3.828, 22.105], [3.252, 1.3, 21.912], [5.001, 9.398, 23.921], [8.397, 3.818, 18.373], [6.745, 6.55, 21.912], [3.635, 9.833, 18.934], [6.748, 9.078, 22.102], [8.477, 7.434, 20.19], [10.25, 6.549, 21.908], [8.499, 7.962, 22.392], [6.749, 5.296, 23.496], [1.841, 8.967, 18.31], [4.975, 2.127, 20.208], [1.539, 6.796, 16.276], [0.29, 7.514, 18.017], [3.283, 6.581, 19.829], [1.503, 4.149, 23.918], [3.252, 6.55, 21.91], [5.004, 1.341, 23.87], [3.281, 6.705, 15.324], [8.502, 6.588, 23.862], [6.934, 1.075, 19.751], [5.12, 3.647, 18.609], [10.252, 3.825, 22.103], [5.0, 7.96, 22.393], [1.502, 2.711, 22.391], [10.251, 5.297, 23.491], [7.941, 6.023, 17.881], [6.723, 6.538, 19.525], [3.037, 7.246, 17.953], [5.0, 2.71, 22.395], [6.749, 1.302, 21.91], [6.926, 7.231, 14.6], [5.072, 8.916, 19.031], [0.13, 3.474, 14.88], [3.971, 7.322, 12.054], [3.203, 9.529, 14.098], [1.535, 7.91, 20.259], [7.775, 5.423, 16.457], [8.355, 10.26, 12.891], [8.495, 6.72, 10.684], [9.846, 7.41, 14.016], [0.027, 6.585, 15.022], [8.281, 9.061, 17.059], [1.704, 5.352, 19.846], [6.043, 3.023, 14.932]]}, "structure_after_r2SCAN": {"cell_angstrom": [10.5, 10.5, 29.0], "elements": "O Si O Si O O O Si O O Si Si O O Si Si O Si O Si O O O O O O Si O O Si Si O Si O O O O O O O O O Si O Si Si Si Si O O O O O O O O Si Si O O O O Si Si O O Si O O O O Si O O Hf O Hf O O O O O O O Hf Hf O Hf O O O O O O O O O O O Hf O Hf O O O Hf Hf O Hf O Hf O O O O Hf O O O O O Hf Hf Hf O Hf O Hf O O O O O Hf Hf O Hf Hf Hf O Hf O Hf O Be Be Cs O Cs O Be O O Be O Cs O Cs", "tags": "10011010111001110001011000111001110010000001100101111000100010110011111012112111111111122212211122222221211122212221212122211111222121122221112211111111111111", "positions_angstrom": [[6.085, 1.055, 12.167], [8.084, 5.656, 6.502], [2.458, 1.23, 7.699], [0.783, 1.628, 11.693], [4.059, 6.066, 9.807], [4.621, 7.228, 5.407], [2.579, 3.146, 9.721], [8.967, 0.831, 7.087], [5.203, 7.669, 20.436], [5.816, 7.991, 10.215], [3.046, 3.409, 11.252], [7.81, 8.662, 6.704], [7.625, 8.585, 8.337], [8.386, 7.156, 13.592], [3.127, 6.361, 11.109], [6.578, 9.157, 9.416], [8.011, 5.58, 8.131], [2.859, 3.557, 5.669], [8.404, 7.239, 6.175], [8.092, 6.29, 12.264], [5.014, 1.647, 7.145], [10.486, 8.517, 13.239], [9.976, 2.585, 11.693], [6.356, 9.006, 6.072], [0.539, 3.223, 7.867], [4.599, 8.04, 7.871], [5.98, 2.357, 11.188], [9.264, 4.335, 9.955], [6.455, 6.315, 12.175], [5.016, 5.669, 5.822], [3.93, 6.607, 8.297], [7.365, 10.046, 10.514], [1.233, 7.39, 9.121], [2.743, 4.924, 11.729], [9.648, 1.973, 6.138], [4.716, 5.544, 7.399], [1.052, 0.946, 10.232], [10.43, 6.488, 8.855], [6.643, 5.344, 5.737], [5.637, 10.237, 8.661], [2.336, 6.854, 8.055], [2.965, 3.714, 7.281], [6.07, 1.26, 8.292], [7.356, 3.14, 11.428], [5.594, 7.633, 11.79], [10.417, 3.417, 6.348], [4.815, 8.59, 6.341], [9.931, 9.767, 12.488], [9.85, 0.458, 8.381], [9.896, 9.619, 10.85], [6.07, 8.982, 12.553], [2.11, 2.431, 12.149], [1.795, 7.137, 10.63], [3.967, 4.629, 5.074], [7.546, 1.38, 7.645], [0.984, 8.976, 8.946], [7.013, 10.213, 12.084], [3.644, 0.997, 6.556], [3.87, 9.921, 6.126], [9.304, 4.615, 6.118], [4.607, 3.117, 11.576], [1.226, 3.705, 5.366], [9.034, 5.841, 9.392], [8.867, 3.692, 11.375], [8.76, 9.914, 6.299], [3.258, 1.998, 5.31], [0.168, 10.231, 9.568], [7.016, 5.758, 15.504], [5.891, 2.146, 9.602], [8.821, 4.852, 12.506], [0.469, 0.506, 12.797], [2.073, 2.758, 8.233], [5.968, 7.937, 15.177], [3.472, 8.895, 22.251], [10.38, 1.139, 19.922], [6.954, 2.184, 18.287], [1.719, 7.781, 22.537], [1.639, 4.712, 17.057], [1.846, 8.792, 16.54], [3.405, 2.53, 18.494], [4.835, 5.052, 19.868], [8.929, -0.072, 19.565], [7.076, 4.343, 19.662], [8.545, 3.814, 16.532], [3.344, 1.031, 19.888], [5.17, 6.531, 16.498], [10.461, 2.352, 18.277], [10.47, -0.132, 23.64], [8.719, 3.966, 24.066], [5.218, 3.965, 24.073], [5.925, 7.451, 18.151], [8.721, 1.16, 24.015], [1.722, 9.22, 24.064], [6.332, 9.858, 19.244], [1.722, 2.306, 20.441], [8.758, 2.391, 20.404], [10.469, 8.896, 22.25], [8.718, 9.218, 24.066], [5.219, 6.408, 24.016], [3.471, 5.115, 23.642], [10.467, 1.118, 22.055], [3.472, -0.135, 23.642], [1.716, 6.41, 24.009], [5.238, 4.564, 17.12], [1.716, 1.161, 24.012], [1.522, 3.677, 18.717], [10.556, 6.457, 19.892], [1.486, 0.049, 19.294], [6.97, -0.134, 23.642], [3.472, 3.646, 22.251], [8.718, 2.53, 22.54], [10.185, 4.617, 19.333], [6.966, 3.647, 22.252], [3.471, 1.119, 22.06], [5.22, 9.217, 24.069], [8.617, 3.651, 18.52], [6.964, 6.369, 22.06], [3.846, 9.675, 19.068], [6.967, 8.897, 22.25], [8.689, 7.238, 20.319], [10.469, 6.368, 22.056], [8.718, 7.781, 22.54], [6.968, 5.115, 23.644], [2.054, 8.802, 18.471], [5.191, 1.972, 20.345], [1.69, 6.648, 16.409], [0.509, 7.309, 18.155], [3.498, 6.431, 19.981], [1.722, 3.968, 24.066], [3.471, 6.369, 22.058], [5.223, 1.16, 24.018], [3.443, 6.543, 15.467], [8.721, 6.407, 24.01], [7.155, 0.905, 19.902], [5.344, 3.483, 18.774], [10.471, 3.644, 22.25], [5.22, 7.779, 22.541], [1.721, 2.53, 22.538], [10.47, 5.116, 23.639], [8.114, 5.814, 18.013], [6.914, 6.353, 19.682], [3.263, 7.075, 18.077], [5.219, 2.529, 22.542], [6.968, 1.121, 22.058], [7.075, 7.047, 14.731], [5.288, 8.76, 19.166], [0.298, 3.35, 14.99], [4.028, 7.309, 12.066], [3.452, 9.409, 14.407], [1.751, 7.744, 20.393], [7.957, 5.23, 16.592], [8.405, 10.285, 12.894], [8.536, 6.702, 10.71], [9.981, 7.349, 14.076], [0.237, 6.538, 15.042], [8.48, 8.86, 17.23], [1.941, 5.182, 19.954], [6.335, 2.752, 15.175]]}, "run_times": ["melt and quench of 2 cells with the learned potential PET-MAD, 64 runs (158 atoms): 2,095 to 4,221 s each on 4 vCPUs (AMD EPYC, Intel Xeon).", "r²SCAN relaxation, 125 runs (158 atoms): 93 to 1,151 s each on 16 vCPUs (AMD EPYC, Intel Xeon).", "HSE06 single point, 4 runs (158 atoms): 336 to 896 s each on 16 vCPUs (AMD EPYC, Intel Xeon)."]}